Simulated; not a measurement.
{"formula": "SrNiCu2", "space_group": "R-3m", "property": "orbital make-up of the electronic states", "method": {"name": "r²SCAN, with Löwdin's projections of the states", "program": "our DFT code", "known_error": "In our tests on 61 crystals, our DFT code and VASP agreed within 0.05 eV on a centre and 1 point on a share nine times in ten, but another choice of orbitals often changes a share by 10 to 60% of itself, and typically moves a centre by 0.1 eV, or by 0.3 for an early metal's d and 0.7 for a metal's p."}, "notes": ["Our DFT code projects the states on free atoms' orbitals, made orthogonal by Löwdin's method, and our own script averages over energy, so counts and shares are approximate.", "A shell's centre is the mean energy of the middle 80% of its filled states, over all its element's atoms, and its marks are the means around their 10% and 90% points. Its count includes its share of the bonds, so a formally empty shell has one too.", "Energies are from the Fermi level, and states are counted down to −12 eV. A shell may have gaps between its marks, so its centre is a mean and needn't be a level. Weight in a distant band can pull a mark far out, and the centre too.", "Densities of states are of both spins, and are converged to about 5%, except beside narrow peaks and in dips. Those at the Fermi level are averaged over about 0.1 eV, so beside a steep edge they take in its tail.", "The rest of the states lies in shells that aren't named, such as most elements' outer s, or in no orbital, as between the atoms. Most metals' empty p shells aren't projected on, so their neighbours' counts and shares take in part of that weight.", "The empty d shell of Sr is projected on for the shares, and not for the counts.", "The d shell of Sr is wide enough to take in part of the neighbours' states, so its weight at the Fermi level can be too high."], "caution": "The crystal's structure or ground state is in some doubt; see the notes after the results.", "structure": {"cell": {"a": 4.117, "c": 15.572}, "sites": [["Sr", "3a", 0, 0, 0], ["Ni", "3b", 0, 0, 0.5], ["Cu", "6c", 0, 0, 0.1886]], "relaxed_in": "r²SCAN", "starting_structure": "a calculated one from the Alexandria database"}, "values": {"filled_shells": {"Ni 3d": {"electrons_per_atom": 9.0, "centre_eV": -1.37, "lower_mark_eV": -3.2, "upper_mark_eV": -0.6}, "Cu 3d": {"electrons_per_atom": 9.8, "centre_eV": -3.13, "lower_mark_eV": -4.1, "upper_mark_eV": -1.9}}, "states_at_the_fermi_level_per_eV_per_atom": 0.46, "mean_states_per_eV_per_atom_in_ranges_from_the_fermi_level": {"−1.5 to 0 eV": 1.38, "−0.3 to 0 eV": 0.53, "0 to 0.3 eV": 0.49, "0 to 1.5 eV": 0.53}, "shares_at_the_fermi_level_percent": {"Ni 3d": 35, "Sr 4d": 19, "Cu 3d": 12, "the rest": 34}, "states_at_the_fermi_level_per_eV_per_atom_of_its_element": {"Sr 4d": 0.35, "Ni 3d": 0.66, "Cu 3d": 0.11}}, "ground_state": {"method": "r²SCAN", "program": "our DFT code", "energy_above_hull_meV_per_atom": 19, "magnetic_order": "none"}, "notes_on_the_results": {"notes": ["Within 1.5 eV of the Fermi level the density of states, per eV and atom and averaged over about 0.1 eV, is highest (3.18) at −0.95 eV. It stays above half of that from −1.58 to −0.83 eV, which reaches beyond those 1.5 eV. Within 1.5 eV of the Fermi level it is lowest (0.40) at +0.60 eV.", "The remaining notes are on the crystal's structure and ground state.", "Another structure of this formula, one from Alexandria in space group R3m, lies 6 meV per atom below the crystal."]}, "run_times": {"this_property": ["Our DFT code, r²SCAN single point with density of states, 2 runs (4 atoms, 10×10×10 k-mesh, 19×19×19 k-mesh for the density of states): 12 s each on 16 vCPUs (AMD EPYC).", "Of these, the runs added for the analysis of the shells (methods run: r²SCAN) used 3.2 vCPU-minutes.", "Of these, the runs added for the analysis of the Fermi level (methods run: r²SCAN) used 3.2 vCPU-minutes.", "A calculation may also rest on runs that weren't added for it."]}}